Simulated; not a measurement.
{"formula": "CaAu5In", "space_group": "I-4m2", "property": "band gap", "method": {"name": "HSE06, without phonons or spin–orbit coupling", "program": "dft", "known_error": "In our tests HSE06 closed several narrow gaps, of up to 0.3 eV, and an optical one of 0.75 eV. A zero can also be false where the real crystal has a lower symmetry."}, "values": {"band_gap_eV": 0.0, "band_gap_with_spin_orbit_eV": null}, "structure": {"cell": {"a": 7.181, "c": 5.445}, "sites": [["Ca", "2a", 0, 0, 0], ["Au", "2c", 0, 0.5, 0.25], ["Au", "8g", 0.3044, 0.3044, 0], ["In", "2d", 0, 0.5, 0.75]], "relaxed_in": "r²SCAN", "starting_structure": "a calculated one, made by putting other elements into a structure from the Materials Project or the Crystallography Open Database and relaxing it with the learned potential PET-OMat"}, "ground_state": {"method": "r²SCAN", "program": "dft", "energy_above_hull_meV_per_atom": 0, "band_gap_eV": 0.0, "band_gap_with_spin_orbit_eV": 0.0, "magnetic_order": "none"}, "notes_on_the_results": {"notes": ["HSE06 with spin–orbit coupling wasn't run, since so plain a metal would have no gap with it either."]}, "run_times": {"this_property": ["HSE06 single point with band energies (7 atoms, 5×5×5 k-mesh, bands at 8 k-points): 17 s on 16 vCPUs (AMD EPYC)."]}}